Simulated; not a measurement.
{"formula": "Ba2CuO2Cl", "space_group": "R-3m", "property": "Seebeck coefficient against doping and temperature", "of": {"carriers": "holes"}, "method": {"name": "Boltzmann equation at a constant relaxation time, on HSE06's bands with spin–orbit coupling, as our own script fitted them to its levels and r²SCAN's", "program": "The DFT code and BoltzTraP2 26.3.1", "known_error": "In our only tests with gaps over 1 eV in r²SCAN, on three oxides and TiCoSb, whose gaps reach 2.2 eV, it fell short of all 14 measured coefficients, typically by a third. Our checks add no k-points between the lines that a note describes, so a value can occasionally be off by several times what they show, above all where many bands cross near an edge, as in a supercell."}, "notes": ["Each mass is that of one parabolic band with as many holes and the same conductivity or Seebeck coefficient.", "While one sign of carrier conducts, the coefficient depends on how the relaxation time changes with energy, and not on its length. The second set of values has scattering in proportion to the density of states, which in doped crystals missed measurements by more, nearly always falling short, and sometimes had the wrong sign.", "Doping only moves the Fermi level in the static crystal's bands, which is crude at 10²¹ per cm³. Phonon drag and polarons are left out, and whether the crystal can be so doped or so heated isn't calculated.", "The remaining notes are on the crystal's structure and ground state.", "r²SCAN puts Cu's and Ag's filled d levels too high, so such a compound's gap is typically 0.8 to 1.5 eV too narrow, and can close."], "caution": "Some of these results are doubtful; see the notes after them.", "values": {"net_doping_per_cm3": [1e+18, 1e+19, 1e+20, 1e+21], "seebeck_coefficient_microvolt_per_K": {"300 K": [826, 628, 429, 229], "600 K": [865, 667, 468, 268], "900 K": [882, 683, 485, 285]}, "seebeck_coefficient_with_scattering_by_density_of_states_microvolt_per_K": {"300 K": [850, 652, 453, 252], "600 K": [875, 677, 478, 277], "900 K": [896, 697, 498, 298]}, "seebeck_coefficient_by_axis_microvolt_per_K": {"a": {"300 K": [829, 631, 432, 232], "600 K": [867, 668, 470, 270], "900 K": [883, 684, 486, 285]}, "c": {"300 K": [763, 565, 366, 160], "600 K": [807, 608, 410, 210], "900 K": [849, 651, 452, 256]}}, "conductivity_over_relaxation_time_1e18_per_ohm_m_s": {"300 K": [0.0031, 0.031, 0.31, 3.0], "600 K": [0.0028, 0.028, 0.28, 2.7], "900 K": [0.0025, 0.025, 0.25, 2.5]}, "conductivity_over_relaxation_time_by_axis_1e18_per_ohm_m_s": {"a": {"300 K": [0.0044, 0.044, 0.44, 4.3], "600 K": [0.004, 0.04, 0.4, 4.0], "900 K": [0.0037, 0.037, 0.36, 3.6]}, "c": {"300 K": [0.00045, 0.0045, 0.044, 0.38], "600 K": [0.00024, 0.0024, 0.023, 0.21], "900 K": [0.00017, 0.0017, 0.017, 0.16]}}, "fermi_level_below_the_valence_band_top_eV": {"300 K": [-0.2, -0.14, -0.08, -0.02], "600 K": [-0.43, -0.31, -0.19, -0.07], "900 K": [-0.68, -0.5, -0.32, -0.13]}, "conductivity_mass_in_electron_masses": {"300 K": [9.1, 9.1, 9.1, 9.4], "600 K": [10, 10, 10, 10], "900 K": [11, 11, 11, 11]}, "seebeck_mass_in_electron_masses": {"300 K": [13, 13, 13, 12], "600 K": [8.9, 8.9, 8.9, 8.5], "900 K": [6.7, 6.7, 6.7, 6.5]}, "highest_power_factor_over_relaxation_time_1e10_W_per_m_K2_s": {"300 K": 16, "600 K": 20, "900 K": 20}, "doping_at_that_power_factor_per_cm3": {"300 K": 1e+21, "600 K": 1e+21, "900 K": 1e+21}, "seebeck_coefficient_at_that_power_factor_microvolt_per_K": {"300 K": 229, "600 K": 268, "900 K": 285}, "gap_of_these_bands_eV": 3.87}, "structure": {"cell": {"a": 4.282, "c": 28.382}, "sites": [["Ba", "6c", 0, 0, 0.2456], ["Cu", "3a", 0, 0, 0], ["O", "6c", 0, 0, 0.063], ["Cl", "3b", 0, 0, 0.5]], "relaxed_in": "r²SCAN", "starting_structure": "a measured one from the Crystallography Open Database"}, "ground_state": {"method": "r²SCAN", "program": "dft", "energy_above_hull_meV_per_atom": 0, "magnetic_order": "none"}, "notes_on_the_results": {"notes": ["The holes are so heavy that they may hop rather than move in bands, which the calculation assumes.", "The bands are r²SCAN's, corrected by a fit to HSE06's own levels at 51 k-points. Near the edges the fit misses a point that is left out of it by about 3 meV, on average.", "The bands have a gap of 3.87 eV, against a gap of 2.58 eV in r²SCAN with spin–orbit coupling.", "Within 0.3 eV of their top, the valence bands have maxima at the zone-boundary point k = (0.5, 0, 0.5) (one valley) and at a point near k = (0.33, 0.33, 0) (2 valleys, 0.07 eV lower). Here k is in the reciprocal axes of the conventional cell. Valleys with a barrier of under 15 meV between them count as one. Where two bands cross, the interpolation can make the crossing look like a valley.", "The sums count the calculated bands' states within 1.2 eV of the band edges, with BoltzTraP2's limit on the Fermi function's argument (fd._FD_XMAX) set to 60. For the second set, our script finds the mean squared velocity at each energy in bins of 0.005 meV, on up to eight randomly shifted k-meshes.", "BoltzTraP2 interpolated the bands from 586 k-points that symmetry leaves distinct, and misses further points near the edges by about 1 meV. The crystal's lattice planes lie up to 9.5 Å apart, so each k-point near a band edge was put on a line of 16 across the zone, at right angles to those planes. As a check, the sums were repeated with lines of half as many, and with a Fourier series that is smoother from one line to the next, each time with other random shifts. That changes the given tables of Seebeck coefficients and conductivities by 1% or less, with a coefficient's size taken as at least 86 μV/K and at most 500.", "The values without an axis are for grains of all orientations side by side. It can conduct under 5% as well along c as it does at best, so the coefficient there is of little use.", "The highest power factor is sought among the dopings of 10¹⁷ to 10²¹ per cm³ that give the coefficient the carriers' own sign, and leave the Fermi level within 0.5 eV of the gap. At 300, 600 and 900 K it is still rising at one of those limits."]}, "run_times": {"this_property": ["r²SCAN+SOC single point with band energies, 2 runs (6 atoms, 81 k-points): 7 s (bands at 42 k-points) and 10 s (bands at 97 k-points) on 16 vCPUs (AMD EPYC).", "r²SCAN+SOC single point with band energies, 2 runs (6 atoms, 81 k-points, bands at 8 k-points): 8 to 14 s each on 4 vCPUs (AMD EPYC).", "Gaussian-process model of a hybrid's correction to the bands, 3 runs: 1 s each on 4 vCPUs (AMD EPYC), summing to 3 s.", "HSE06+SOC single point with band energies, 2 runs (6 atoms, 49 k-points, light settings): 65 s (bands at 24 k-points) and 67 s (bands at 19 k-points) on 16 vCPUs (AMD EPYC).", "r²SCAN+SOC single point with band energies, 3 runs (6 atoms, 81 k-points): from 49 s (bands at 158 k-points) to 69 s (bands at 157 k-points) on 16 vCPUs (Intel Xeon), summing to 2.8 min.", "BoltzTraP2, band interpolation and Boltzmann transport, 3 runs (6 atoms, 5 bands): from 13 s (298 irreducible k-points) to 23 s (586 irreducible k-points) on 4 vCPUs (Intel Xeon), summing to 55 s.", "BoltzTraP2, band interpolation and search for valleys (6 atoms, 5 bands, 119 irreducible k-points): 3 s on 4 vCPUs (Intel Xeon).", "Together these used 90 vCPU-minutes."]}}